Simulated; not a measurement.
{"formula": "Mg3PtSn", "space_group": "C2/m", "property": "orbital make-up of the electronic states", "method": {"name": "r²SCAN, with Löwdin's projections of the states", "program": "our DFT code", "known_error": "In our tests on 61 crystals, our DFT code and VASP agreed within 0.05 eV on a centre and 1 point on a share nine times in ten, but another choice of orbitals often changes a share by 10 to 60% of itself, and typically moves a centre by 0.1 eV, or by 0.3 for an early metal's d and 0.7 for a metal's p."}, "notes": ["Our DFT code projects the states on free atoms' orbitals, made orthogonal by Löwdin's method, and our own script averages over energy, so counts and shares are approximate.", "A shell's centre is the mean energy of the middle 80% of its filled states, over all its element's atoms, and its marks are the means around their 10% and 90% points. Its count includes its share of the bonds, so a formally empty shell has one too.", "Energies are from the Fermi level, and states are counted down to −12 eV, or −17 for Sn 5s and Sn 5p. A shell may have gaps between its marks, so its centre is a mean and needn't be a level. Weight in a distant band can pull a mark far out, and the centre too.", "Densities of states are of both spins, and are converged to about 5%, except beside narrow peaks and in dips. Those at the Fermi level are averaged over about 0.1 eV, so beside a steep edge they take in its tail.", "These states are calculated without spin–orbit coupling, which would split Pt 5d and Sn 5p."], "caution": "Some of these results are doubtful; see the notes after them.", "structure": {"cell": {"a": 10.339, "b": 4.492, "c": 8.946, "beta": 90.99}, "sites": [["Mg", "4i", 0.1042, 0, 0.1363], ["Mg", "4i", 0.1167, 0, 0.6112], ["Mg", "4i", 0.3921, 0, 0.1342], ["Pt", "4i", 0.2414, 0, 0.8808], ["Sn", "4i", 0.3983, 0, 0.631]], "relaxed_in": "r²SCAN", "starting_structure": "a calculated one from the Alexandria database"}, "values": {"filled_shells": {"Pt 5d": {"electrons_per_atom": 9.4, "centre_eV": -3.46, "lower_mark_eV": -4.7, "upper_mark_eV": -2.1}, "Sn 5s": {"electrons_per_atom": 1.7, "centre_eV": -7.35, "lower_mark_eV": -9.2, "upper_mark_eV": -2.4}, "Sn 5p": {"electrons_per_atom": 3.7, "centre_eV": -2.67, "lower_mark_eV": -5.5, "upper_mark_eV": -0.6}}, "states_at_the_fermi_level_per_eV_per_atom": 0.32, "mean_states_per_eV_per_atom_in_ranges_from_the_fermi_level": {"−1.5 to 0 eV": 0.37, "−0.3 to 0 eV": 0.32, "0 to 0.3 eV": 0.33, "0 to 1.5 eV": 0.29}, "shares_at_the_fermi_level_percent": {"Sn 5p": 39, "Pt 5d": 9, "Sn 5s": 4, "the rest": 47}, "states_at_the_fermi_level_per_eV_per_atom_of_its_element": {"Pt 5d": 0.15, "Sn 5s": 0.066, "Sn 5p": 0.62}}, "ground_state": {"method": "r²SCAN", "program": "our DFT code", "energy_above_hull_meV_per_atom": 81, "magnetic_order": "none"}, "notes_on_the_results": {"notes": ["Within 1.5 eV of the Fermi level the density of states, per eV and atom and averaged over about 0.1 eV, is highest (0.51) at the lower end of that range. Within 1.5 eV of the Fermi level it is lowest (0.22) at +0.90 eV.", "The rest of the states lies in shells that aren't named, such as most elements' outer s, or in no orbital, as between the atoms. At the Fermi level it is so large that the named shells are a poor description. Most metals' empty p shells aren't projected on, so their neighbours' counts and shares take in part of that weight."]}, "run_times": {"this_property": ["Our DFT code, r²SCAN single point with density of states (10 atoms, 324 k-points, 2,048-point k-mesh for the density of states): 36 s on 16 vCPUs (AMD EPYC)."]}}